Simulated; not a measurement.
{"material": "amorphous Y₀.₉Hf₀.₁O₁.₅₅ on SiGe₃", "family": "amorphous insulators on silicon, germanium and other cubic channels", "design": {"channel": "SiGe3", "host": "Y", "guest": "Hf", "share": 0.1, "nitrogen": 0}, "what": "one cell of amorphous Y₀.₉Hf₀.₁O₁.₅₅", "formula": "Hf4Y36O62", "method": "Quenched from the melt with the learned potential PET-MAD, which also gave the vibrations, and relaxed with its cell in r²SCAN (our DFT code). The gap with vibrations is from one snapshot, so its difference from the gap at rest is noisy. A gap is at Γ. It passes over one filled level for every 20 anions, and up to as many empty ones that are spread over fewer than ten atoms. The optical permittivity is from r²SCAN in VASP.", "check_against_measurements": {"summary": "This method failed its check, against internal photoemission from one group on 12 channels and photoemission from seven groups on silicon. Between channels, a change in the insulator's conduction edge over the channel's valence edge was 0.68 eV off (root mean square), where 0.5 was allowed and predicting no change gives 0.70. A change of insulator was 0.69 eV off for electrons, against 0.64, and 0.87 for holes, against 0.92. Without silica, both were about twice as far off as predicting no change. Against internal photoemission, the conduction edges of insulators other than silica lay 0.5 eV too low on silicon, on average, and 0.5 eV too high on germanium. Barriers for holes were 0.7 eV too high on average, and Al₂O₃'s and HfO₂'s on silicon 0.9 to 2.3 eV too high. Nine of the alloy channels weren't compared, SiGe among them. The channel's gap, which the barrier for electrons subtracts, is unchecked, as are the density, the permittivity and the bonds.", "properties": {}}, "caveats": ["By our own rule, a cell is partly crystallised if its cations' strongest Bragg peak is over half a perfect crystal's. Glassy ones have 0.15 to 0.4 of it, and some lie between.", "The hybrid's gaps of these glasses can miss those of real films by about 2 eV either way. Silica's is 9.9 eV against a measured 8.9 (Afanas'ev and Stesmans, 2000)."], "quench_ps": 13.8, "partly_crystallised": false, "density_g_cm3": 5.397, "optical_permittivity_zz": 3.869, "gap_ev": {"r2scan": 3.942, "hse06": 4.931, "dielectric_dependent_pbe0": 5.741, "dielectric_dependent_pbe0_with_vibrations": 5.717}, "cations": {"Hf": {"anions_around": 6.0, "median_bond_angstrom": 2.08}, "Y": {"anions_around": 6.083, "median_bond_angstrom": 2.288}}, "largest_force_left_ev_angstrom": 0.02, "structure_from_learned_potential": {"lattice_angstrom": [[11.482, 0.0, 0.0], [0.0, 11.482, 0.0], [0.0, 0.0, 11.482]], "sites_fractional": [["Y", 0.1555, 0.4632, 0.8993], ["O", 0.5312, 0.6934, 0.7087], ["Y", 0.8397, 0.4708, 0.0071], ["O", 0.8313, 0.323, 0.3264], ["Y", 0.5345, 0.8875, 0.0683], ["O", 0.4762, 0.7648, 0.2265], ["O", 0.9559, 0.3636, 0.6333], ["O", 0.3456, 0.8851, 0.0215], ["O", 0.5195, 0.7152, 0.9831], ["Y", 0.9112, 0.5386, 0.7247], ["Hf", 0.9896, 0.7219, 0.9583], ["Y", 0.1626, 0.7274, 0.6944], ["O", 0.9977, 0.5696, 0.073], ["O", 0.6039, 0.9482, 0.6524], ["Y", 0.8502, 0.2573, 0.765], ["O", 0.8646, 0.0698, 0.4263], ["O", 0.8093, 0.0567, 0.7014], ["Y", 0.3556, 0.7489, 0.3718], ["Y", 0.8601, 0.9648, 0.0016], ["O", 0.5193, 0.7839, 0.4684], ["O", 0.9594, 0.8643, 0.8632], ["O", 0.6231, 0.2456, 0.0651], ["Y", 0.4343, 0.8711, 0.6327], ["Y", 0.3992, 0.5535, 0.6662], ["Y", 0.5652, 0.3617, 0.9215], ["O", 0.0366, 0.6215, 0.5837], ["Y", 0.0823, 0.1783, 0.9947], ["Y", 0.195, 0.9411, 0.1447], ["O", 0.0645, 0.8775, 0.6088], ["O", 0.6469, 0.5195, 0.9779], ["O", 0.3927, 0.2652, 0.2825], ["O", 0.742, 0.4307, 0.7444], ["O", 0.5413, 0.4859, 0.2799], ["O", 0.3019, 0.8456, 0.7874], ["Y", 0.9142, 0.2451, 0.4793], ["Hf", 0.3174, 0.0027, 0.8887], ["O", 0.4044, 0.3301, 0.0114], ["Hf", 0.6253, 0.3492, 0.6386], ["Y", 0.1574, 0.6433, 0.1736], ["Y", 0.9442, 0.9803, 0.2758], ["Y", 0.3137, 0.4039, 0.1526], ["O", 0.0316, 0.5686, 0.3013], ["Y", 0.0005, 0.3918, 0.2307], ["O", 0.074, 0.3527, 0.4129], ["O", 0.7465, 0.2435, 0.5703], ["Y", 0.1462, 0.5347, 0.4502], ["Y", 0.0001, 0.0091, 0.7462], ["Y", 0.5896, 0.6178, 0.1446], ["Y", 0.3307, 0.7113, 0.942], ["O", 0.6044, 0.0551, 0.4292], ["O", 0.9239, 0.8106, 0.0992], ["O", 0.963, 0.396, 0.87], ["O", 0.2882, 0.4329, 0.5494], ["O", 0.4145, 0.0557, 0.7464], ["O", 0.7907, 0.6265, 0.4232], ["O", 0.0272, 0.0307, 0.0972], ["O", 0.2739, 0.5554, 0.0452], ["O", 0.1519, 0.7653, 0.0227], ["O", 0.1253, 0.0305, 0.3163], ["O", 0.2176, 0.3232, 0.7779], ["O", 0.1604, 0.0635, 0.8424], ["O", 0.7733, 0.5257, 0.1887], ["Y", 0.6556, 0.6865, 0.5545], ["Y", 0.9184, 0.7657, 0.5236], ["O", 0.6977, 0.7702, 0.1942], ["Y", 0.7586, 0.2096, 0.1818], ["O", 0.2917, 0.6843, 0.555], ["O", 0.2821, 0.5904, 0.7993], ["Y", 0.428, 0.112, 0.4087], ["Y", 0.6197, 0.041, 0.8114], ["O", 0.2121, 0.7954, 0.2652], ["O", 0.2876, 0.5413, 0.311], ["O", 0.3417, 0.9414, 0.4743], ["O", 0.1426, 0.3471, 0.0979], ["O", 0.0626, 0.6222, 0.8245], ["O", 0.8414, 0.6331, 0.9031], ["O", 0.9576, 0.813, 0.3503], ["O", 0.9234, 0.1252, 0.8921], ["O", 0.8981, 0.2976, 0.0958], ["O", 0.7831, 0.0266, 0.1699], ["Y", 0.1387, 0.3024, 0.606], ["Y", 0.8703, 0.6872, 0.2374], ["O", 0.4902, 0.0155, 0.2259], ["O", 0.2662, 0.1006, 0.0448], ["O", 0.4948, 0.2635, 0.5349], ["O", 0.6394, 0.23, 0.7876], ["Y", 0.4468, 0.1623, 0.1059], ["O", 0.5845, 0.4899, 0.5278], ["Y", 0.3758, 0.2334, 0.6922], ["Y", 0.7146, 0.4695, 0.3606], ["Y", 0.6706, 0.702, 0.8547], ["Hf", 0.7317, 0.0252, 0.5428], ["O", 0.0402, 0.1379, 0.5989], ["O", 0.7971, 0.6927, 0.6759], ["O", 0.7496, 0.862, 0.483], ["O", 0.2747, 0.17, 0.5413], ["Y", 0.6119, 0.8818, 0.3284], ["O", 0.6857, 0.8929, 0.9249], ["O", 0.4905, 0.0467, 0.9589], ["Y", 0.4252, 0.4065, 0.4121], ["Y", 0.1614, 0.0155, 0.4956], ["O", 0.4805, 0.3934, 0.7424]]}, "structure_after_r2scan": {"lattice_angstrom": [[11.607, -0.062, 0.098], [-0.062, 11.388, -0.153], [0.098, -0.153, 11.424]], "sites_fractional": [["Y", 0.1509, 0.4643, 0.8991], ["O", 0.5311, 0.692, 0.7111], ["Y", 0.8378, 0.4737, 0.0075], ["O", 0.83, 0.324, 0.329], ["Y", 0.5338, 0.8907, 0.0688], ["O", 0.4792, 0.7679, 0.226], ["O", 0.9563, 0.3588, 0.6327], ["O", 0.3474, 0.8873, 0.0232], ["O", 0.5195, 0.7144, 0.9844], ["Y", 0.911, 0.5396, 0.7252], ["Hf", 0.9894, 0.7261, 0.9611], ["Y", 0.1633, 0.7275, 0.6976], ["O", 0.9906, 0.5781, 0.0792], ["O", 0.6075, 0.938, 0.6559], ["Y", 0.8485, 0.2573, 0.7647], ["O", 0.8583, 0.0669, 0.4209], ["O", 0.8116, 0.0547, 0.7022], ["Y", 0.3568, 0.7462, 0.3711], ["Y", 0.862, 0.9704, 0.9967], ["O", 0.5199, 0.7776, 0.4678], ["O", 0.9671, 0.8659, 0.8625], ["O", 0.6207, 0.248, 0.0661], ["Y", 0.4346, 0.8698, 0.6304], ["Y", 0.3998, 0.553, 0.6675], ["Y", 0.5638, 0.3618, 0.9233], ["O", 0.0375, 0.62, 0.5855], ["Y", 0.0881, 0.1775, 0.989], ["Y", 0.1939, 0.9439, 0.1432], ["O", 0.0692, 0.8741, 0.6071], ["O", 0.649, 0.5206, 0.9772], ["O", 0.3903, 0.2658, 0.2819], ["O", 0.7427, 0.4338, 0.7376], ["O", 0.5413, 0.49, 0.2828], ["O", 0.306, 0.8438, 0.7891], ["Y", 0.9125, 0.2421, 0.4768], ["Hf", 0.3204, 0.0023, 0.8875], ["O", 0.4045, 0.3317, 0.0153], ["Hf", 0.6247, 0.3471, 0.6392], ["Y", 0.1544, 0.6474, 0.1772], ["Y", 0.9411, 0.9764, 0.2683], ["Y", 0.3048, 0.4039, 0.1536], ["O", 0.0332, 0.5674, 0.3054], ["Y", 0.9953, 0.392, 0.2305], ["O", 0.0733, 0.3499, 0.4095], ["O", 0.7438, 0.2363, 0.5702], ["Y", 0.1467, 0.5313, 0.4508], ["Y", 0.0036, 0.0101, 0.7419], ["Y", 0.5909, 0.6187, 0.1469], ["Y", 0.3322, 0.7103, 0.9454], ["O", 0.5987, 0.0487, 0.4399], ["O", 0.9212, 0.819, 0.1024], ["O", 0.9586, 0.4009, 0.8686], ["O", 0.2873, 0.4304, 0.5491], ["O", 0.4175, 0.0576, 0.7447], ["O", 0.794, 0.6254, 0.4254], ["O", 0.0291, 0.0339, 0.0925], ["O", 0.269, 0.5562, 0.0475], ["O", 0.1511, 0.7683, 0.0257], ["O", 0.1201, 0.0308, 0.3121], ["O", 0.2106, 0.321, 0.7767], ["O", 0.1666, 0.0621, 0.8364], ["O", 0.771, 0.5235, 0.1903], ["Y", 0.6576, 0.692, 0.5584], ["Y", 0.9206, 0.7622, 0.5232], ["O", 0.7022, 0.7669, 0.2007], ["Y", 0.755, 0.2133, 0.1809], ["O", 0.2955, 0.6851, 0.5592], ["O", 0.2797, 0.589, 0.8005], ["Y", 0.4284, 0.1104, 0.4087], ["Y", 0.6214, 0.04, 0.8127], ["O", 0.2182, 0.8, 0.2658], ["O", 0.2863, 0.544, 0.3111], ["O", 0.3435, 0.9373, 0.4706], ["O", 0.1367, 0.3505, 0.0924], ["O", 0.0626, 0.6225, 0.8272], ["O", 0.842, 0.6377, 0.9054], ["O", 0.963, 0.8123, 0.35], ["O", 0.9291, 0.1282, 0.8882], ["O", 0.8921, 0.3013, 0.0941], ["O", 0.7845, 0.0317, 0.1648], ["Y", 0.1376, 0.2977, 0.6003], ["Y", 0.8712, 0.686, 0.2372], ["O", 0.4952, 0.0212, 0.227], ["O", 0.2674, 0.1033, 0.0435], ["O", 0.4921, 0.2633, 0.5329], ["O", 0.6439, 0.2311, 0.7906], ["Y", 0.4473, 0.1656, 0.1076], ["O", 0.586, 0.488, 0.5301], ["Y", 0.3698, 0.2329, 0.6919], ["Y", 0.7122, 0.4707, 0.3625], ["Y", 0.6717, 0.7011, 0.856], ["Hf", 0.7318, 0.025, 0.5441], ["O", 0.0397, 0.1317, 0.5896], ["O", 0.7992, 0.6947, 0.6776], ["O", 0.7517, 0.8592, 0.4815], ["O", 0.2732, 0.1641, 0.5403], ["Y", 0.6114, 0.8797, 0.331], ["O", 0.6873, 0.8951, 0.9271], ["O", 0.4907, 0.0464, 0.9575], ["Y", 0.4268, 0.4065, 0.412], ["Y", 0.1617, 0.0067, 0.488], ["O", 0.4801, 0.3909, 0.7447]]}, "run_times": ["r²SCAN and HSE06 on the channel's crystal in our DFT code (8 atoms): 227 s on 16 vCPUs (AMD EPYC).", "melt, quench and vibrations of the glass with PET-MAD, 6 runs (102 atoms): 1,525 to 1,653 s each on 4 vCPUs (AMD EPYC).", "r²SCAN relaxation of the glass in our DFT code, 6 runs (102 atoms): 103 to 610 s each on 16 vCPUs (AMD EPYC, Intel Xeon).", "levels of the glass in our DFT code, once with HSE06 and twice with dielectric-dependent PBE0, 6 runs (102 atoms): 237 to 523 s each on 16 vCPUs (AMD EPYC).", "melt and quench of the insulator on the channel with PET-MAD, 10 runs (224 atoms): 511 to 1,860 s each on 16 vCPUs (AMD EPYC, Intel Xeon).", "r²SCAN relaxation of the stack in our DFT code, 10 runs (224 atoms): 232 to 543 s each on 16 vCPUs (AMD EPYC, Intel Xeon)."]}